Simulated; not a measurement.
{"formula": "C8H16N4S2", "space_group": "P-1", "property": "spin–orbit splittings at the band edges", "method": {"name": "r²SCAN with spin–orbit coupling", "program": "dft", "known_error": "In our tests on 11 semiconductors with no atom heavier than tellurium, r²SCAN's split-off energies were typically 5% under the measured ones (in Carrier and Wei, arXiv:cond-mat/0403409), while its gaps are usually too narrow, and its spin splittings have had only one test against measurement (Sakano et al., arXiv:1205.3005)."}, "notes": ["The bands, and so the gap, were made self-consistent with spin–orbit coupling, with no atom moved.", "The crystal has an inversion, which with time reversal keeps every level twofold, so no band's spins are split.", "Coordinates of k are in the reciprocal axes of the conventional cell."], "caution": "The crystal's structure or ground state is in some doubt; see the notes after the results.", "values": {"r²SCAN_gap_without_the_coupling_eV": 1.62, "r²SCAN_gap_with_the_coupling_eV": 1.62, "valence_top_at": "zone-boundary point k = (0, 0.5, 0)", "conduction_bottom_at": "zone-boundary point k = (0, 0.5, 0)", "valence_spin_splitting_meV": 0, "valence_spin_splitting_coefficient_α_eV_Å": 0, "conduction_spin_splitting_meV": 0, "conduction_spin_splitting_coefficient_α_eV_Å": 0}, "structure": {"cell": {"a": 5.993, "b": 8.275, "c": 11.964, "alpha": 76.47, "beta": 87.56, "gamma": 70.6}, "sites": [["C", "2i", 0.0319, 0.4317, 0.4633], ["C", "2i", 0.256, 0.1025, 0.7644], ["C", "2i", 0.2948, 0.1851, 0.2029], ["C", "2i", 0.3206, 0.9498, 0.7018], ["C", "2i", 0.3793, 0.0506, 0.1267], ["C", "2i", 0.3533, 0.9588, 0.3753], ["C", "2i", 0.3953, 0.8265, 0.2976], ["C", "2i", 0.4598, 0.5761, 0.0305], ["H", "2i", 0.1058, 0.2168, 0.2184], ["H", "2i", 0.1544, 0.2283, 0.7078], ["H", "2i", 0.1508, 0.0778, 0.8393], ["H", "2i", 0.168, 1.0075, 0.397], ["H", "2i", 0.2307, 0.032, 0.0877], ["H", "2i", 0.2043, 0.4869, 0.9175], ["H", "2i", 0.2278, 0.9915, 0.6178], ["H", "2i", 0.2294, 0.8223, 0.2662], ["H", "2i", 0.3164, 0.2889, 0.3832], ["H", "2i", 0.2748, 0.8376, 0.7522], ["H", "2i", 0.3258, 0.3086, 0.1635], ["H", "2i", 0.3563, 0.4507, 0.4514], ["H", "2i", 0.4069, 0.298, 0.8726], ["H", "2i", 0.4878, 0.093, 0.0582], ["H", "2i", 0.4596, 0.8984, 0.4554], ["H", "2i", 0.5017, 0.307, 0.6564], ["N", "2i", 0.2489, 0.3908, 0.427], ["N", "2i", 0.3719, 0.4035, 0.9132], ["N", "2i", 0.4226, 0.1112, 0.3158], ["N", "2i", 0.4735, 0.1214, 0.8037], ["S", "2i", 0.1659, 0.6564, 0.5669], ["S", "2i", 0.1757, 0.7051, 0.0223]], "relaxed_in": "r²SCAN+rVV10", "starting_structure": "a measured one from the Crystallography Open Database"}, "ground_state": {"method": "r²SCAN+rVV10", "program": "dft", "energy_above_hull_meV_per_atom": 175, "magnetic_order": "none"}, "notes_on_the_results": {"notes": ["Without the coupling, neither edge is a threefold level that lies clear of the other bands, so no split-off energy is given.", "The remaining notes are on the crystal's structure and ground state.", "In our tests on crystals of molecules, so narrow a gap in r²SCAN+rVV10 was typically 25 to 40% narrower than HSE06's, which may itself be too narrow."]}, "run_times": {"this_property": ["r²SCAN single point, 2 runs (60 atoms): 8 s (24 k-points) and 22 s (80 k-points) on 16 vCPUs (Intel Xeon).", "r²SCAN single point with band energies, 3 runs (60 atoms, 24 k-points): from 11 s (bands at 15 k-points) to 63 s (bands at 109 k-points) on 16 vCPUs (Intel Xeon), summing to 1.7 min.", "r²SCAN+SOC single point with band energies (60 atoms, 24 k-points, with a search for the band edges over many further k-points): 42 s on 16 vCPUs (Intel Xeon).", "Together these used 47 vCPU-minutes."]}}